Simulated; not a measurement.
{"property": "binding energies and charge levels of a defect pair", "host": "wurtzite GaN", "formula": "GaN", "space_group": "P6_3mc", "defect": "Ca on a site of Ga next to Si on a site of Ga", "symbol": "Ca_Ga–Si_Ga", "method": "The defects' values and the gaps are calculated by DFT, and not measured. The main ones are the hybrid HSE06's, with r²SCAN's beside them where those were obtained. The program is the DFT code, a plane-wave PAW code, at 420 eV, with one mean-value k-point in each supercell. In every functional the cell is held at r²SCAN's lattice, and the host's sites and the distances between them are r²SCAN's. At each charge r²SCAN relaxed many starts in the small cell (sites, bonds made or broken, spins and random moves), and the best of those in the main cell. HSE06 then relaxed the best few at the charges that might be stable, with further starts where a carrier might settle on one atom. Charged cells have Kumagai and Oba's correction (Phys. Rev. B 89, 195205), by our own code, with the static permittivity. Band edges are the perfect crystal's in the same functional, a hybrid's from a coarse mesh plus r²SCAN's change to a fine one, and they aren't shifted to the measured gap. As a check of the size, r²SCAN's lowest structures were relaxed again in the large cell. There is no spin–orbit coupling, dispersion term or vibrational energy. Each run's spin is collinear and fixed. Open shells with no net spin were tried only on dangling bonds in a covalent crystal, or where some moments had turned over by themselves. Holes on separate anions were mostly tried only with parallel spins, so their net spin is undecided.", "known_error": "Against 60 measured levels of pairs, most of them in Si and none a deep one in an oxide, this method's HSE06 missed by 0.09 eV on average and by at most 0.42, so close levels or spins may be in the wrong order, and 14 of the 60 came out metastable or at or beyond a band's edge. Against 18 measured binding energies HSE06 missed by 0.21 eV on average and by at most 0.74, nearly always binding too strongly. Other functionals' values weren't checked against measurements. Levels in wide-gap oxides and nitrides are probably less sure, since they move with the share of exact exchange. The large cell moved about 95% of r²SCAN's levels and bindings by 0.09 eV or less, though it tends to move a layered host's further. Searching 61 defects again, with three times the random moves, found a lower state in HSE06 for 5 of them, by 0.2 to 0.5 eV, and at 7 of 183 stable charges.", "definitions": "The two parts are nearest neighbours of their kinds of site, and an interstitial lies beside its partner or on an atom beside it. A binding energy is the separate parts' energy less the pair's, so it's positive where they attract. At a fixed charge the parts share it in the cheapest way that their counted states allow, which may leave a hole (h⁺) or an electron (e⁻) to the crystal. At a given Fermi level each has its own stable charge, and electrons come and go at that level. A neutral defect is the lowest of its neutral state and its charged ones with their carriers given to the crystal, at the band's edge or self-trapped. Each charge has the lowest sites, shape and spin that were found for it, so a level may join states on unlike sites. Levels are thermodynamic. Stable charges, structures and unlabelled values are HSE06's. A level at or just beyond an edge is of a localised state, and may lie inside the real gap, above all where HSE06's is too narrow. Another functional's values are for the same charges, from its own valence band, and may lie outside its own gap. They're left out where no such state was obtained in it, or its lowest isn't counted. A state isn't counted if a carrier has over 30% of its weight spread on the far half of the atoms, so shallow, hydrogen-like levels are missing, and such a donor or acceptor shows as charged across the gap. Nor is one in which the host breaks down at an extreme charge, by joining its anions with more holes than the parts bring or by further atoms leaving their sites, though most that have a milder charge's shape do count, as do most pairs with v_O at +2. Such states weren't searched in full. A state's energy is its cell's less the perfect cell's, with its electrons exchanged at the valence band's top and no reservoir for its atoms. Its nearest atoms are in Å from its middle. An atom's moment is the spin in its share of the cell, which can be a neighbour's dangling bond's. A small v is a vacancy.", "notes_with_values_in_HSE06_unless_they_name_another_method": [], "band_gap_eV": {"HSE06": 3.2, "r2SCAN": 2.35}, "binding_energies": {"at_fixed_charge": [{"reaction": "Ca_Ga(0) + Si_Ga(+1) → Ca_Ga–Si_Ga(+1)", "binding_eV": {"HSE06": 0.38, "r2SCAN": 0.37, "r2SCAN_in_the_large_cell": 0.37}}, {"reaction": "Ca_Ga(-1) + Si_Ga(+1) → Ca_Ga–Si_Ga(0)", "binding_eV": {"HSE06": 0.66, "r2SCAN": 0.65, "r2SCAN_in_the_large_cell": 0.62}}], "by_fermi_level_in_HSE06": [{"fermi_level": "the valence band's top", "reaction": "Ca_Ga(+1) + Si_Ga(+1) + e⁻ → Ca_Ga–Si_Ga(+1)", "binding_eV": {"HSE06": 0.35}}, {"fermi_level": "mid-gap", "reaction": "Ca_Ga(-1) + Si_Ga(+1) → Ca_Ga–Si_Ga(0)", "binding_eV": {"HSE06": 0.66}}, {"fermi_level": "the conduction band's bottom", "reaction": "Ca_Ga(-1) + Si_Ga(+1) → Ca_Ga–Si_Ga(0)", "binding_eV": {"HSE06": 0.66}}], "between_neutral_defects_in_HSE06": {"binding_eV": {"HSE06": 3.37}, "with_their_carriers_in_the_crystal": ["Si_Ga(+1)"]}, "further_apart_in_r2SCAN": {"charge": 0, "about": "Some pairings beyond nearest neighbours, on the nearest pair's kinds of site, each relaxed once at its spin, with no search. A negative energy means that it's bound more strongly.", "pairings": [{"sites_apart_Å": 4.5, "energy_above_the_nearest_pair_eV": {"r2SCAN": 0.33}}, {"sites_apart_Å": 4.5, "energy_above_the_nearest_pair_eV": {"r2SCAN": 0.34}}, {"sites_apart_Å": 4.5, "energy_above_the_nearest_pair_eV": {"r2SCAN": 0.36}}]}}, "stable_charges_in_HSE06": [1, 0], "charge_transition_levels": [{"transition": "(+1/0)", "above_valence_band_eV": {"HSE06": 0.21, "r2SCAN": -0.13, "r2SCAN_in_the_large_cell": -0.09}, "below_conduction_band_in_HSE06_eV": 2.99}], "parts_alone": {"Ca_Ga": {"stable_charges_in_HSE06": [1, 0, -1], "charge_transition_levels": [{"transition": "(+1/0)", "above_valence_band_eV": {"HSE06": 0.03}, "below_conduction_band_in_HSE06_eV": 3.17}, {"transition": "(0/-1)", "above_valence_band_eV": {"HSE06": 0.49, "r2SCAN": 0.16, "r2SCAN_in_the_large_cell": 0.16}, "below_conduction_band_in_HSE06_eV": 2.71}]}, "Si_Ga": {"stable_charges_in_HSE06": [1], "charge_transition_levels": []}}, "states": [{"method": "HSE06", "charge": 1, "stable_for_fermi_levels_eV": [0.0, 0.21], "net_spin_μB": 1, "structure": "One Ca lies on a 4-fold site of Ga, with 4 N at 2.20 to 2.26 Å. One Si lies on a 4-fold site of Ga, with 4 N at 1.73 to 1.80 Å. Those two atoms are 3.30 Å apart. Its largest moments, in μB, are 0.76 on N.", "energy_eV": {"HSE06": 5111.794}, "of_which_Kumagai_Oba_correction_eV": 0.143, "nearest_atoms": ["Ca -0.84 -1.42 -0.05", "Si 0.84 1.42 0.05", "N -0.61 0.75 -0.59", "N 0.88 3.11 -0.51", "N 2.29 0.53 -0.52", "N 0.84 1.37 1.85", "N 1.02 -2.43 -0.63", "N -0.76 -1.40 2.18", "N -2.70 -2.52 -0.70"], "next_state_found": {"method": "HSE06", "higher_by_eV": {"HSE06": 0.08}, "net_spin_μB": 1, "structure": "One Ca lies on a 4-fold site of Ga, with 4 N at 2.20 to 2.28 Å. One Si lies on a 4-fold site of Ga, with 4 N at 1.73 to 1.79 Å. Those two atoms are 3.32 Å apart. Its largest moments, in μB, are 0.76 on N."}}, {"method": "HSE06", "charge": 0, "stable_for_fermi_levels_eV": [0.21, 3.2], "net_spin_μB": 0, "structure": "One Ca lies on a 4-fold site of Ga, with 4 N at 2.21 to 2.26 Å. One Si lies on a 4-fold site of Ga, with 4 N at 1.72 to 1.80 Å. Those two atoms are 3.24 Å apart.", "energy_eV": {"HSE06": 5112.002}, "of_which_Kumagai_Oba_correction_eV": 0, "nearest_atoms": ["Ca 0.82 1.40 -0.03", "Si -0.82 -1.40 0.03", "N -0.99 0.18 -0.62", "N -2.25 -2.29 -0.53", "N 0.68 -2.21 -0.54", "N -0.77 -1.37 1.83", "N 2.65 0.35 -0.67", "N 0.84 3.51 -0.68", "N 0.84 1.39 2.21"], "next_state_found": {"method": "HSE06", "higher_by_eV": {"HSE06": 0.06}, "net_spin_μB": 0, "structure": "One Ca lies on a 4-fold site of Ga, with 4 N at 2.21 to 2.28 Å. One Si lies on a 4-fold site of Ga, with 4 N at 1.73 to 1.79 Å. Those two atoms are 3.27 Å apart."}}], "search": {"charges_tried": [-2, -1, 0, 1, 2], "r2SCAN_relaxations_in_the_small_cell": 260, "r2SCAN_relaxations_in_the_main_cell": 9, "HSE06_relaxations": 6}, "host_crystal": {"lattice": "relaxed in r²SCAN", "primitive_cell_Å": ["3.1830 0.0000 0.0000", "-1.5915 2.7566 0.0000", "0.0000 0.0000 5.1833"], "atoms_Å": ["Ga 0.0000 1.8377 0.0001", "Ga 1.5915 0.9189 2.5917", "N 0.0000 1.8377 1.9530", "N 1.5915 0.9189 4.5447"], "static_permittivity_in_r2SCAN_xx_yy_zz": [9.6, 9.6, 10.6], "supercells": {"small": {"atoms": 72, "nearest_image_Å": 9.9}, "main": {"atoms": 156, "nearest_image_Å": 12.6, "matrix": [[3, -1, 1], [-2, -3, 2], [1, -2, -2]], "k_point": [0.23, 0.27, 0.25]}, "large": {"atoms": 312, "nearest_image_Å": 16.4}}}, "run_times": ["search of many r²SCAN relaxations, four at a time, in the small cell, 9 runs (72 atoms): 704 to 1,038 s each on 16 vCPUs (AMD EPYC).", "r²SCAN relaxation, in the main cell, 14 runs: 49 to 228 s each on 8 vCPUs (AMD EPYC, Intel Xeon).", "HSE06 band edges, in the primitive cell (4 atoms): 11 s on 32 vCPUs (AMD EPYC).", "r²SCAN band edges, in the primitive cell, 2 runs (4 atoms): 6 to 9 s each on 32 vCPUs (AMD EPYC).", "HSE06 relaxation, in the main cell, 7 runs: 6 to 19 s each on one H100.", "r²SCAN relaxation, in the large cell: 58 s on 32 vCPUs (AMD EPYC).", "r²SCAN relaxation, in the large cell, 2 runs: 5 to 11 s each on one H100."]}